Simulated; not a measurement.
{"formula": "CaZn3Al2", "space_group": "P6/mmm", "property": "relaxed structure and formation energy", "method": {"name": "r²SCAN", "program": "dft", "known_error": "On alloys and other crystals with few anions or none in our tests, it missed measured formation enthalpies by 0.05 eV per atom and volumes by 1.5% on average. Its competing phases and elements may have used any of our builds. Put on one zero, their energies agreed within 0.13 meV per atom in nine of ten, but about one magnetic run in fifty ended in another state."}, "notes": ["A learned potential took the relaxation's first steps, and DFT finished it. No distortion of lower symmetry was looked for, except any that an order of spins or orbitals brings, so the crystal may be unstable against one.", "The hull is built from a list of measured and predicted phases of these elements, in the same method. Most of those were relaxed by a learned potential and then loosely by DFT, which in a few left the potential's cell as it was.", "The states at the Fermi level are averaged over about 0.1 eV.", "The formation energy is relative to fcc Ca, hcp Zn and fcc Al.", "Our list of phases has no other structure of this formula, so none was compared."], "values": {"formation_energy_eV_per_atom": -0.205, "energy_above_hull_meV_per_atom": 92, "cohesive_energy_eV_per_atom": 2.49, "band_gap_eV": 0.0, "states_at_fermi_level_per_eV_per_atom": 0.29, "unenhanced_sommerfeld_coefficient_mJ_per_K2_per_mol_of_atoms": 0.68, "density_g_per_cm3": 4.51, "volume_Å3_per_atom": 17.82, "magnetic_order": "none", "dimensions_of_bonding": 3, "is_polar": false, "nearest_neighbours_Å": {"Zn–Al": 2.6, "Ca–Al": 3.15}, "neighbours": {"Ca": "6 Al at 3.15 Å and 12 Zn at 3.43 Å", "Zn": "4 Al at 2.60 Å, 4 Zn at 2.73 Å and 4 Ca at 3.43 Å [icosahedron]", "Al": "6 Zn at 2.60 Å, 3 Ca at 3.15 Å and 3 Al at 3.15 Å"}, "lowest_mixture_of_other_formulas": [{"formula": "CaZn2Al2", "space_group": "I4/mmm", "share_of_atoms": 0.756, "formation_energy_eV_per_atom": -0.338, "structure_is_from": "the Materials Project"}, {"formula": "Ca4Zn51", "space_group": "R-3", "share_of_atoms": 0.213, "formation_energy_eV_per_atom": -0.196, "structure_is_from": "the Materials Project"}, {"formula": "Al", "share_of_atoms": 0.031}], "energy_above_that_mixture_meV_per_atom": 92}, "structure": {"cell": {"a": 5.463, "c": 4.138}, "sites": [["Ca", "1a", 0, 0, 0], ["Zn", "3g", 0.5, 0, 0.5], ["Al", "2c", "1/3", "2/3", 0]], "relaxed_in": "r²SCAN", "before_relaxation": {"source": "a calculated one from the Alexandria database", "space_group": "P6/mmm", "cell": {"a": 5.563, "c": 4.196}, "sites": [["Ca", "1a", 0, 0, 0], ["Zn", "3g", 0.5, 0, 0.5], ["Al", "2c", "1/3", "2/3", 0]]}}, "notes_on_the_results": {"notes": ["No lower state came from starting with parallel spins.", "Its electrons could fill whole bands, but these overlap the next by at least 1.85 eV."]}, "run_times": {"relaxation_and_ground_state": ["The learned potential PET-MAD, first guess at the structure, which DFT may not use (6 atoms): 7 s on 4 vCPUs (AMD EPYC).", "r²SCAN single point, 5 runs (6 atoms): from 8 s (150 k-points, spin-polarised) to 14 s (972 k-points) on 4 vCPUs (Intel Xeon), summing to 58 s.", "r²SCAN relaxation (6 atoms, 441 k-points, 4 steps): 15 s on 4 vCPUs (Intel Xeon).", "r²SCAN relaxation (6 atoms, 972 k-points, 4 steps): 8 s on 16 vCPUs (Intel Xeon).", "r²SCAN single point with band energies (6 atoms, 490 k-points, bands at 171 k-points): 15 s on 4 vCPUs (Intel Xeon).", "Together these used 8.5 vCPU-minutes."]}}